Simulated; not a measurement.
{"formula": "Ho2Ru2O7", "space_group": "Fd-3m", "property": "Mössbauer parameters", "of": {"nucleus": "99Ru"}, "method": {"name": "r²SCAN", "program": "our DFT code", "known_error": "In our tests its isomer shifts missed 11 measured ones by 0.06 mm/s on average, of a range of 1.9."}, "notes": ["The parameters are for atoms at rest. Velocities are for the γ ray of 89.4 keV. The coupling is eQVzz, for the excited level's tabulated quadrupole moment Q of +231 mb (Stone, IAEA, INDC(NDS)-0833, 2021).", "The hyperfine field rests on the calculated magnetic order, leaves out its orbital and dipolar parts, which can be as large, and isn't given as a value. In our tests on two oxides, with parallel spins, it was 0.9 and 2.9 times the measured one.", "The isomer shift is against Ru metal, from the density at the nucleus by a straight line that is fitted to the measured shifts of 11 sites. Four of those are complex ions, which we calculated in salts of our own choice. We haven't compared this nucleus's calculated couplings with measured ones. Any hyperfine field from the 4f moments of Ho is left out.", "The gradients are those of the magnetic state, whose order, uneven filling of the orbitals or slight distortion can give a site a gradient or an asymmetry that the structure's symmetry forbids.", "The gradient at Ru depends on how its open d shell is filled, which spin–orbit coupling, left out here, can change. In our tests on four salts of Fe with nearly degenerate d orbitals, the splittings were mostly 1.6 to 3 times too large.", "The remaining notes are on the crystal's structure and ground state.", "Ho is calculated as trivalent, with its 4f electrons held in the core, so their moment and levels are left out. Its PAW file is pslibrary's, regenerated with an added f projector that was set by agreement with VASP.", "r²SCAN can choose the wrong magnetic order, or give one to a crystal that really has none."], "caution": "The crystal's structure or ground state is in some doubt; see the notes after the results.", "structure": {"origin_choice": 2, "cell": {"a": 10.108}, "sites": [["Ho", "16c", 0, 0, 0], ["Ru", "16d", 0.5, 0.5, 0.5], ["O", "8a", 0.125, 0.125, 0.125], ["O", "48f", 0.4125, 0.125, 0.125]], "relaxed_in": "r²SCAN", "starting_structure": "a measured one from the Crystallography Open Database"}, "values": {"sites": {"Ru": {"isomer_shift_mm_per_s": -0.24, "quadrupole_coupling_mm_per_s": -1.19, "Vzz_1e21_V_per_m2": -15.3, "asymmetry": 0.04, "Vzz_axis": "along ⟨111⟩", "contact_hyperfine_field_T": null}}}, "ground_state": {"method": "r²SCAN", "program": "our DFT code", "energy_above_hull_meV_per_atom": 0, "magnetic_order_without_4f_moments": "antiferromagnetic", "kind_of_order_is_decided_in_this_method": false}, "notes_on_the_results": {"notes": ["At Ru the calculation gives a contact hyperfine field of size 40.0 T.", "By Löwdin's projections, Ru's d orbitals hold 6.16 electrons, and dxy + dx²−y² − (dxz + dyz)/2 − dz² is −0.70, with z along the axis of Vzz. These counts move charge from anions to cations, so they compare only between sites with like neighbours, and to about 0.03 electron. A positive imbalance makes Vzz more positive, but uneven p orbitals, which aren't counted, often outweigh it.", "The remaining notes are on the crystal's structure and ground state.", "The magnetic order is undecided, since the states that were compared may fill their orbitals differently.", "In its magnetic order, a distortion shifts atoms by up to 0.02 Å, which is averaged out in the structure that is given.", "Without a U, the gap in r²SCAN of a compound with moments on an open d shell can be several times too narrow.", "The ground state leaves out spin–orbit coupling, which is strong on Ru, and can change or remove the moments, and with them the order and any gap."]}, "run_times": {"this_property": ["Our DFT code, r²SCAN single point with electric field gradients (44 atoms, 72 k-points, spin-polarised): 84 s on 16 vCPUs (AMD EPYC).", "Our DFT code, r²SCAN single point (44 atoms, 72 k-points, spin-polarised): 97 s on 16 vCPUs (AMD EPYC).", "Together these used 48 vCPU-minutes."]}}